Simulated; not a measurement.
{"formula": "Ti2V3Al2", "space_group": "C2/m", "property": "altermagnetism and spin splitting", "method": {"name": "r²SCAN", "program": "dft", "known_error": "Its classing of a given order agreed with a second analysis for all 137 antiferromagnets in our tests, so it is as sure as the calculated order and structure."}, "notes": ["In the calculated order, spins are opposed in all of the V1–V2 pairs at 2.54 Å and in none of the V2–V2 pairs at 2.60 Å. An element's sites are numbered as they come in the structure. The real crystal's pattern can be another.", "The remaining notes are on the crystal's structure and ground state.", "r²SCAN can give a metal moments that are too large, or that the real one lacks, and can choose the wrong order.", "r²SCAN's large moments on V made several metals' volumes over 5% too large in our tests."], "values": {"is_altermagnet": false, "largest_spin_moment_within_a_sphere_μB": 1.77}, "structure": {"cell": {"a": 9.263, "b": 4.384, "c": 5.316, "beta": 92.38}, "sites": [["Ti", "4i", 0.2799, 0, 0.1652], ["V", "2a", 0, 0, 0], ["V", "4i", 0.1322, 0, 0.5912], ["Al", "4i", 0.4211, 0, 0.713]], "relaxed_in": "r²SCAN", "starting_structure": "a calculated one from the Alexandria database"}, "ground_state": {"method": "r²SCAN", "program": "dft", "energy_above_hull_meV_per_atom": 43, "magnetic_order": "antiferromagnetic"}, "notes_on_the_results": {"notes": ["It isn't an altermagnet, since a translation takes one spin's atoms to the other's, which makes the two spins' bands the same at every k-point. None of the orders that were searched is one."]}}